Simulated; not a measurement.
{"material": "amorphous Zr₅₀Cu₅₀", "nominal_atomic_percent": {"Cu": 50, "Zr": 50}, "how_its_cells_were_made": "The learned potential PET-MAD-S 1.6 cooled 6 melts of about 100 atoms (starting temperature 1700 to 1900 K) at 13 to 15 K/ps, with its pressure corrected to DFT's, to 45% of their starting temperature, and then to 300 K in a few ps. VASP, in r²SCAN at one k-point, without spin, then relaxed each glass's atoms and volume at 0 K. So fast a quench leaves more disorder than a real glass has, and the composition may really crystallise or unmix.", "cells": 6, "density": {"method": "The volume that VASP's r²SCAN gave after the learned potential's quench.", "known_error": "Against 31 measured amorphous metals it was 3% high on average, and its root-mean-square error in a change was 9%.", "g_per_cm3": 7.39}, "resistivity": {"method": "Calculated by the Kubo–Greenwood formula, in r²SCAN without spin, by our plane-wave PAW DFT code, at 500 eV on a shifted 3×3×3 mesh. The formula's delta function is broadened to a half-width of 0.1 eV at 1/e of its height. The cells' conductivities are averaged over the axes and then over the cells. The structure is VASP's relaxed one, with no thermal motion, so the temperature enters only by the Fermi function. Spin–orbit coupling, localisation beyond the cell, and a real sample's impurities, voids and surfaces are left out.", "known_error": "It narrowly missed our bar on 93 measured amorphous metals with under 40% of Mn, Fe and Co. It was about 10% low on average, and the root-mean-square error of the logarithm was 26% (32% among films), against 53% for one constant. By a split made afterwards, the 71 that are based on transition metals give 21% against 28%, with 83% of clearly different pairs in the right order, where our bar is 85%. All ten that measure over 300 µΩ cm came out at 0.4 to 0.7 of that. Only one of the 93 held nitrogen, and none was a boride or phosphide of an early transition metal.", "numerical_tests": "In tests on other cells, a 4×4×4 mesh moved seven resistivities by −2 to +7%. In PBEsol, 200 atoms moved three glasses' by about 1%, and raised a better conductor's by 19%. Our own sum on VASP's matrix elements agreed within 3% in three cells, in r²SCAN and PBEsol.", "at_300_k_microohm_cm": 169.0, "its_standard_error_over_the_cells": 4.0, "by_cell_microohm_cm": {"1": 167.0, "2": 180.0, "3": 159.0, "4": 182.0, "5": 167.0, "6": 164.0}, "at_other_broadenings_microohm_cm": {"0.05 eV": 173.0, "0.2 eV": 167.0, "0.4 eV": 161.0}, "notes_on_the_results": {"cautions": ["Among the checked alloys that were calculated at 100 to 200 µΩ cm, one constant did as well as this method (22%), so a small difference from another such alloy may not be real."]}}, "thermal_conductivity": {"method": "The electrons' part is from the same Kubo–Greenwood sums, in r²SCAN without spin, by our plane-wave PAW DFT code. The vibrations' part is by the harmonic theory of Allen and Feldman, in r²SCAN without spin, by our plane-wave PAW DFT code. That relaxed the atoms of cells 1 and 2 again, and found the force constants by perturbation theory, at 500 eV and Γ with the levels smeared by 0.2 eV. They were interpolated to 4×4×4 wavevectors, and the theory's delta function was given a standard deviation of 0.48 meV. The structure is frozen at every temperature. Anharmonicity and the long free paths of sound waves are left out.", "known_error": "It failed our check on 17 totals from laboratories, with a root-mean-square error of the logarithm of 44%, against 42% for a guess from one resistivity for all. Without one paper's three Fe–Sn films, whose values are indirect, those are 27 and 39%. By a split made afterwards, the seven non-magnetic ones, all bulk glasses of Zr or Pd, give 9 and 15%, but are too few to judge by. The electrons' part has the resistivity's error. In five non-magnetic glasses the vibrations' part was 0.4 to 0.8 of what the measured total leaves after the Wiedemann–Franz law. Only room temperature was compared.", "cautions": ["Some of these results are doubtful; see the notes after them."], "total_at_300_k_w_per_m_k": 4.93, "electrons_part_at_300_k_w_per_m_k": 4.3, "their_lorenz_number_v2_per_k2": 2.43e-08, "vibrations_part_at_300_k_w_per_m_k": 0.64, "total_by_temperature_w_per_m_k": {"100 K": 1.96, "150 K": 2.74, "200 K": 3.48, "250 K": 4.21, "300 K": 4.93, "400 K": 6.38, "500 K": 7.86, "600 K": 9.35}, "notes_on_the_results": {"cautions": ["In cell 1, some interpolated modes away from Γ are imaginary, and are left out."]}}, "thermopower": {"method": "The same Kubo–Greenwood sums, in r²SCAN without spin, by our plane-wave PAW DFT code.", "known_error": "It isn't converged in the mesh or the broadening, and halving or doubling that flipped its sign in about a third of 270 alloys. In three papers' nine glasses, eight of them based on Ca or Ga, its sign was right, and its root-mean-square error was 4 µV/K, against 6 for guessing zero. It didn't follow their changes with composition.", "at_300_k_microvolt_per_k": 3.8, "its_standard_error_over_the_cells": 0.7, "at_other_broadenings_microvolt_per_k": {"0.05 eV": 2.7, "0.2 eV": 2.3}}, "density_of_states": {"method": "Our sums over the same levels, in r²SCAN without spin, by our plane-wave PAW DFT code, each broadened by exp(−x²/s²) with s = 0.15 eV, and counting both spins.", "known_error": "It wasn't checked against measurements. A measured Sommerfeld coefficient is larger than the bare one, by the electrons' coupling to vibrations and spins.", "at_the_fermi_level_per_ev_and_atom": 0.81, "bare_sommerfeld_coefficient_mj_per_k2_and_mole_of_atoms": 1.9, "by_depth_below_the_fermi_level_per_ev_and_atom": {"0.5 eV": 0.91, "1 eV": 0.84, "1.5 eV": 0.65, "2 eV": 0.58, "2.5 eV": 1.08, "3 eV": 2.5, "3.5 eV": 2.84, "4 eV": 2.72, "4.5 eV": 1.33, "5 eV": 0.41, "5.5 eV": 0.23, "6 eV": 0.16, "6.5 eV": 0.12, "7 eV": 0.1, "7.5 eV": 0.06, "8 eV": 0.0}}, "thermodynamics": {"method": "Our harmonic sums over the modes of cells 1 and 2, in r²SCAN without spin, by our plane-wave PAW DFT code, at constant volume and with no part for electrons or spins.", "known_error": "They weren't checked against measurements. They leave out anharmonicity, expansion, the glass transition and the configurational entropy.", "heat_capacity_j_per_g_k": {"100 K": 0.225, "150 K": 0.271, "200 K": 0.292, "250 K": 0.302, "300 K": 0.308, "400 K": 0.314, "500 K": 0.317, "600 K": 0.319}, "vibrational_entropy_at_300_k_j_per_k_and_mole_of_atoms": 37.2, "zero_point_energy_mev_per_atom": 26.8}, "run_times": ["r²SCAN ground state and Kubo–Greenwood sums in our DFT code, 6 runs (100 atoms): 331 to 353 s each on 16 vCPUs (AMD EPYC).", "r²SCAN relaxation, perturbation theory and Allen–Feldman sums in our DFT code, 2 runs (100 atoms): 1,087 to 3,699 s each on 16 vCPUs (AMD EPYC)."]}